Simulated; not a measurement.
{"formula": "TiNb3In", "space_group": "C2/m", "property": "Bader charges", "method": {"name": "r²SCAN, with Bader's analysis of the density", "program": "our DFT code", "known_error": "In our tests on over 100 crystals, our DFT code's and VASP's mean charges of an element differed by 0.01 e in the median, and by about 0.3 e at most, in perchlorates, where our DFT code's match a calculation with all the electrons."}, "notes": ["Sites are numbered by element in the order of the structure's list, and are given only where an element's atoms differ by 0.05 e or more.", "A Bader charge is not an oxidation state: in a salt it's usually smaller, and in an alloy it also counts how the atoms share the space.", "Our own script averages the atoms' charges, and gives any maximum of the density on a bond between two like atoms of a non-metal or metalloid to those atoms.", "Electrons between the atoms, as in an electride, count as an atom's unless the density has a maximum there."], "structure": {"cell": {"a": 14.151, "b": 4.764, "c": 5.781, "beta": 108.43}, "sites": [["Ti", "4i", 0.2114, 0, 0.3147], ["Nb", "4i", 0.2107, 0, 0.8094], ["Nb", "4i", 0.395, 0, 0.1126], ["Nb", "4i", 0.3986, 0, 0.6161], ["In", "2a", 0, 0, 0], ["In", "2c", 0, 0, 0.5]], "relaxed_in": "r²SCAN", "starting_structure": "a calculated one from the Alexandria database"}, "values": {"mean_charges_e": {"Ti": 0.91, "Nb": -0.1, "In": -0.61}, "charges_of_unlike_sites_e": {"Nb1": -0.15, "Nb2": -0.02, "Nb3": -0.13, "In1": -0.64, "In2": -0.59}, "mean_basin_volumes_Å3": {"Ti": 12.2, "Nb": 19.5, "In": 21.8}}, "ground_state": {"method": "r²SCAN", "program": "our DFT code", "energy_above_hull_meV_per_atom": 85, "magnetic_order": "none"}, "run_times": {"this_property": ["Our DFT code, r²SCAN single point with Bader charges (10 atoms, 576 k-points): 30 s on 16 vCPUs (Intel Xeon)."]}}